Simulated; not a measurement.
{"formula": "FeTiF6", "space_group": "P-1", "property": "orbital make-up of the electronic states", "method": {"name": "r²SCAN+U (U = 2.5 eV on Fe and 1.4 eV on Ti), with Löwdin's projections of the states", "program": "our DFT code", "known_error": "In our tests on eleven compounds of Cr to Ni, VASP's U, which acts on other orbitals than our DFT code's, gave the d states 1 to 9 points more of the valence edge, in one made the lowest empty state another band's, and moved the d states' centre up by up to 0.4 eV and the anion's p down by up to 0.6 in the five where those were compared, while another choice of orbitals often changes a share by 10 to 60% of itself."}, "notes": ["Our DFT code projects the states on free atoms' orbitals, made orthogonal by Löwdin's method, and our own script averages over energy, so counts and shares are approximate.", "A shell's centre is the mean energy of the middle 80% of its filled states, over all its element's atoms, and its marks are the means around their 10% and 90% points. Its count includes its share of the bonds, so a formally empty shell has one too.", "What a shell has below the lowest energy that is counted, as in the 2s bands of N, O and F, is left out, so its count can be short.", "Energies are from the valence-band top, and states are counted down to −12 eV. A shell may have gaps between its marks, so its centre is a mean and needn't be a level. Weight in a distant band can pull a mark far out, and the centre too.", "The U lowers the filled states of the shell that it acts on and raises the empty ones, so these figures depend on its size.", "The shares of the highest filled and the lowest empty state are means over any states that are degenerate with them. Those within 0.3 eV can differ, since a flatter band nearby can outweigh that state.", "The rest of the states lies in shells that aren't named, such as most elements' outer s, or in no orbital, as between the atoms. Most metals' empty p shells aren't projected on, so their neighbours' counts and shares take in part of that weight.", "The remaining notes are on the crystal's structure and ground state.", "In our tests on five chlorides and bromides, the gap in r²SCAN with a U was up to 1.5 eV too narrow. We have tested no fluoride, whose gap may be several eV too narrow.", "r²SCAN+U can choose the wrong magnetic order, or give one to a crystal that really has none.", "With a U, an order of the d orbitals can distort a crystal far more than it really does."], "caution": "The crystal's structure or ground state is in some doubt; see the notes after the results.", "values": {"filled_shells": {"Fe 3d": {"electrons_per_atom": 6.1, "centre_eV": -3.37, "lower_mark_eV": -6.7, "upper_mark_eV": -0.4}, "Ti 3d": {"electrons_per_atom": 1.7, "centre_eV": -6.45, "lower_mark_eV": -7.6, "upper_mark_eV": -4.5}, "F 2p": {"electrons_per_atom": 5.6, "centre_eV": -5.38, "lower_mark_eV": -7.1, "upper_mark_eV": -4.1}}, "shares_within_0.3_eV_of_the_valence_band_top_percent": {"Fe 3d": 92, "F 2p": 5, "Ti 3d": 2}, "shares_within_0.3_eV_of_the_conduction_band_bottom_percent": {"Ti 3d": 82, "F 2p": 14, "Fe 3d": 1, "the rest": 3}, "shares_of_the_highest_filled_state_percent": {"Fe 3d": 93, "F 2p": 7, "Ti 3d": 1}, "shares_of_the_lowest_empty_state_percent": {"Ti 3d": 81, "F 2p": 12, "Fe 3d": 4, "the rest": 4}}, "structure": {"cell": {"a": 5.184, "b": 5.191, "c": 5.481, "alpha": 90.61, "beta": 118.04, "gamma": 119.42}, "sites": [["Fe", "1a", 0, 0, 0], ["Ti", "1g", 0, 0.5, 0.5], ["F", "2i", 0.1026, 0.8451, 0.7399], ["F", "2i", 0.1081, 0.7374, 0.267], ["F", "2i", 0.471, 0.6286, 0.7366]], "relaxed_in": "r²SCAN+U (U = 2.5 eV on Fe and 1.4 eV on Ti)", "starting_structure": "a calculated one, made by putting other elements into a structure from the Materials Project or the Crystallography Open Database and relaxing it with the learned potential PET-OMat"}, "ground_state": {"method": "r²SCAN+U", "program": "our DFT code", "energy_above_hull_meV_per_atom": 0, "magnetic_order": "antiferromagnetic"}, "notes_on_the_results": {"notes": ["The remaining notes are on the crystal's structure and ground state.", "The crystal's relaxation began in space group R-3 with 8 atoms in the primitive cell, and didn't keep that symmetry.", "The electrons with a U may settle in several states, and this is the lowest that a search found in this cell."]}, "run_times": {"this_property": ["Our DFT code, r²SCAN+U single point with density of states (16 atoms, 108 k-points, 1,008-point k-mesh for the density of states, spin-polarised): 40 s on 16 vCPUs (AMD EPYC)."]}}